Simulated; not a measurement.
{"material": "amorphous SiO₂/largely crystalline HfO₂ with an oxide layer of V", "family": "dipole layers between amorphous silica and largely crystalline hafnia", "design": {"dopant": "V", "codopant": null, "share": 50}, "added_cations_1e14_per_cm2": {"V": 7.26}, "method": "Learned potentials made this structure. NEP89 quenched the two films, and PET-MAD relaxed them, and then, with every mass set to 25 u, melted the middle of the stack at 5000 K, held it at 3200 K for 4.5 ps, cooled it to 1400 K in 9 ps and then to 100 K, and relaxed it. r²SCAN at 500 eV (PAW, Γ point, dipole correction) then relaxed it for up to 12 steps, towards 0.12 eV/Å. Atoms tagged 0 stayed where the potentials put them, and those tagged 2 moved as one body. The undoped stacks' and crystalline oxides' values were calculated beforehand in the DFT code, with the same PAW files. A threshold shift is the vacuum step of a blank, which is the same stack with a layer of HfO₂, less this stack's.", "check_against_measurements": "This method missed its check: for six elements, differences between mean shifts were 0.32 V off, where 0.25 was allowed and predicting no change gives 0.44. That supports a large change's direction, and not its size. The other quantities are unchecked. No measured shift was compared for V.", "limits": "There is no silicon channel, gate metal or fixed charge, and the layer was put at the interface by hand. The potentials have no explicit long-range electrostatics. PET-MAD's energies favour large dipoles more than r²SCAN's do, so it probably exaggerates differences between layers. The slab's free faces can set its gap. The melt's height is fixed by an assumed volume for each oxide, which the added thickness mostly repeats.", "note": "This is one small glass. Its step scatters from glass to glass by 0.6 to 1.2 V, depending on the layer, so only the mean of many is a prediction. A state's shares are as the DFT code divides it among the atoms, and another division would give other shares.", "zero_of_the_shifts": "The blank only adds HfO₂ to HfO₂, which should shift nothing, yet its vacuum step lies 0.26 ± 0.05 V from that of the stack with no layer, for an unknown cause. So the zero of these shifts is unsure by about that much, and those from the blank were mostly more negative than the measured ones.", "threshold_shift_of_all_cells_V": {"mean": -0.254, "standard_error": 0.067, "cells": 125, "mean_from_the_stack_with_no_layer": 0.003}, "r2SCAN": {"vacuum_step_hafnia_less_silica_eV": -1.863, "slab_gap_eV": 2.233, "highest_filled_state_shares": {"O": 0.92, "Si": 0.0, "Hf": 0.05, "V": 0.02}, "lowest_empty_state_shares": {"O": 0.26, "Si": 0.0, "Hf": 0.02, "V": 0.72}, "threshold_shift_V": 0.363, "largest_force_left_eV_per_angstrom": 0.107, "dopants": {"V": {"effective_coordination_number": 3.77, "oxygen_bond_angstrom": 1.703, "share_of_its_oxygens_on_Si": 0.23, "share_of_its_oxygens_on_Hf": 0.31}}, "Si_O_Si_bridges": 45, "oxygens_on_one_Si": 6, "O_O_bonds": 0}, "structure_from_the_learned_potentials": {"cell_angstrom": [10.5, 10.5, 30.0], "elements": "O Si O O O O Si O O O Si O O O Si O O Si O Si O Si O O O Si O Si Si O Si Si O O O O Si O O O O O Si O O O O O Si Si Si Si O O O O O O O O Si O O Si Si Si O O Si O Si O O Hf O Hf Hf Hf Hf O Hf O Hf Hf O O Hf O Hf O Hf O Hf O O Hf O O O Hf O Hf O O O O O O O O O O Hf O O O O O O O O O O O Hf Hf Hf O Hf O O Hf O O O O Hf O Hf O Hf O O O O V V V V O O V O V O O V V O O O O O O O O O O O O O O", "tags": "0101000010011010010001010111010000100011110111101101010110111110100100111122112212211212121122221111122122211221212221111222122111121211122221211111111111111111111111111111", "positions_angstrom": [[2.121, 7.28, 5.222], [6.354, 9.218, 9.815], [10.264, 1.556, 7.957], [5.772, 0.882, 14.38], [2.691, 8.242, 7.711], [8.355, 8.876, 6.776], [4.831, 10.38, 6.106], [0.05, 10.174, 5.996], [5.825, 1.761, 11.471], [6.27, 8.581, 8.344], [0.687, 0.964, 6.733], [2.022, 9.293, 10.799], [1.36, 2.537, 9.98], [10.127, 7.461, 5.593], [1.092, 7.989, 11.16], [0.096, 8.623, 8.009], [5.405, 4.219, 6.372], [4.522, 5.178, 9.982], [1.073, 3.748, 7.562], [0.381, 2.865, 8.716], [3.674, 9.359, 5.527], [8.647, 4.176, 10.42], [3.021, 3.514, 5.699], [3.732, 2.531, 17.214], [0.8, 4.905, 5.238], [5.01, 3.074, 11.946], [8.385, 5.797, 10.468], [6.36, 2.367, 14.434], [0.868, 6.426, 5.806], [3.246, 4.268, 9.58], [1.425, 3.586, 5.986], [3.498, 0.993, 8.328], [4.831, 1.484, 5.631], [4.603, 10.494, 7.698], [6.947, 0.252, 9.721], [6.742, 6.724, 6.614], [9.913, 8.779, 6.546], [4.023, 2.496, 7.93], [3.408, 0.744, 9.898], [1.74, 4.722, 11.63], [7.912, 2.45, 13.986], [7.548, 3.018, 9.939], [6.857, 8.356, 6.858], [3.872, 6.28, 11.021], [1.809, 7.229, 12.392], [9.808, 3.901, 9.344], [7.423, 8.293, 10.606], [1.055, 6.288, 7.424], [2.722, 5.923, 12.17], [8.479, 7.257, 11.253], [1.317, 7.613, 8.314], [8.938, 2.38, 12.733], [0.813, 2.128, 5.583], [8.413, 1.26, 11.672], [2.126, 0.716, 7.476], [3.7, 10.399, 12.474], [3.426, 2.794, 11.766], [6.137, 9.443, 5.862], [9.017, 3.796, 11.961], [1.346, 7.102, 9.816], [3.504, 9.974, 10.92], [1.518, 8.854, 16.851], [4.474, 7.253, 20.705], [5.452, 5.758, 6.985], [7.198, 1.566, 10.624], [3.242, 7.932, 6.194], [4.287, 6.706, 6.378], [4.852, 9.176, 10.45], [4.372, 2.923, 6.387], [5.309, 5.519, 8.592], [2.388, 3.529, 10.742], [9.961, 7.973, 11.283], [2.662, 4.491, 19.066], [3.544, 8.754, 17.086], [2.597, 3.361, 22.757], [4.348, 4.776, 23.243], [4.253, 6.016, 19.114], [9.406, 3.384, 20.596], [4.347, 10.023, 23.256], [6.102, 5.888, 22.963], [6.119, 8.483, 20.684], [9.596, 3.358, 22.761], [0.847, 4.773, 23.243], [2.544, 8.303, 20.654], [9.804, 0.155, 15.243], [2.597, 0.636, 22.96], [9.452, 8.292, 20.714], [4.346, 8.649, 24.728], [0.855, 0.263, 19.233], [7.843, 3.4, 24.716], [4.277, 0.504, 19.415], [5.638, 4.469, 18.706], [9.598, 2.107, 24.345], [2.597, 8.609, 22.773], [4.344, 3.404, 24.714], [0.848, 10.021, 23.256], [4.506, 4.784, 16.373], [7.935, 9.828, 21.18], [5.895, 2.055, 18.51], [0.896, 5.57, 19.162], [0.398, 7.393, 14.828], [7.849, 4.773, 23.246], [0.847, 6.207, 24.774], [7.731, 7.39, 20.344], [4.348, 0.964, 24.773], [6.094, 3.363, 22.759], [6.095, 8.611, 22.773], [0.892, 4.214, 21.064], [7.77, 4.536, 21.158], [0.848, 0.963, 24.775], [0.85, 3.402, 24.714], [1.385, 3.468, 16.155], [2.598, 7.354, 24.352], [7.643, 2.129, 20.451], [7.853, 6.207, 24.777], [9.597, 0.63, 22.965], [6.1, 0.636, 22.963], [1.075, 1.173, 17.439], [9.718, 4.517, 19.082], [7.42, 9.047, 15.132], [0.916, 9.677, 21.1], [9.599, 5.886, 22.959], [9.596, 8.607, 22.772], [4.347, 6.208, 24.772], [6.106, 3.446, 20.519], [7.846, 10.021, 23.258], [6.098, 2.111, 24.344], [0.55, 7.076, 20.544], [2.791, 3.279, 20.676], [9.933, 1.572, 19.787], [4.572, 2.125, 20.708], [2.598, 2.112, 24.342], [4.235, 9.755, 21.116], [2.596, 5.888, 22.958], [9.606, 9.582, 19.184], [2.109, 1.173, 14.914], [8.016, 0.461, 19.415], [7.848, 0.962, 24.778], [9.599, 7.354, 24.352], [0.848, 8.649, 24.728], [6.099, 7.356, 24.354], [4.888, 7.53, 18.016], [7.843, 8.648, 24.73], [2.505, 7.006, 19.048], [4.055, 9.324, 15.146], [5.302, 3.185, 17.372], [4.174, 5.858, 15.104], [2.105, 2.096, 16.442], [4.818, 9.974, 13.801], [8.011, 7.035, 12.798], [9.266, 8.476, 16.877], [0.606, 0.635, 14.136], [0.874, 9.93, 13.166], [0.352, 7.654, 16.385], [2.652, 9.574, 19.111], [8.134, 6.524, 15.341], [7.25, 7.36, 14.348], [8.57, 9.81, 16.14], [4.272, 0.011, 17.504], [0.513, 6.218, 17.323], [5.816, 8.864, 13.194], [3.234, 6.989, 15.808], [3.39, 5.409, 13.561], [2.332, 1.536, 19.835], [6.164, 10.035, 19.413], [7.964, 0.344, 17.338], [6.314, 2.901, 15.987], [10.414, 1.992, 13.256], [5.464, 4.32, 11.007], [4.383, 4.642, 21.074], [5.437, 3.337, 13.499], [5.672, 6.591, 14.602]]}, "structure_after_r2SCAN": {"cell_angstrom": [10.5, 10.5, 30.0], "elements": "O Si O O O O Si O O O Si O O O Si O O Si O Si O Si O O O Si O Si Si O Si Si O O O O Si O O O O O Si O O O O O Si Si Si Si O O O O O O O O Si O O Si Si Si O O Si O Si O O Hf O Hf Hf Hf Hf O Hf O Hf Hf O O Hf O Hf O Hf O Hf O O Hf O O O Hf O Hf O O O O O O O O O O Hf O O O O O O O O O O O Hf Hf Hf O Hf O O Hf O O O O Hf O Hf O Hf O O O O V V V V O O V O V O O V V O O O O O O O O O O O O O O", "tags": "0101000010011010010001010111010000100011110111101101010110111110100100111122112212211212121122221111122122211221212221111222122111121211122221211111111111111111111111111111", "positions_angstrom": [[2.121, 7.28, 5.222], [6.374, 9.221, 9.808], [10.264, 1.556, 7.957], [5.824, 0.876, 14.344], [2.691, 8.242, 7.711], [8.355, 8.876, 6.776], [4.831, 10.38, 6.106], [0.05, 10.174, 5.996], [5.84, 1.762, 11.459], [6.27, 8.581, 8.344], [0.687, 0.964, 6.733], [2.054, 9.287, 10.802], [1.354, 2.54, 9.988], [10.127, 7.461, 5.593], [1.111, 7.995, 11.157], [0.096, 8.623, 8.009], [5.405, 4.219, 6.372], [4.524, 5.176, 9.974], [1.073, 3.748, 7.562], [0.381, 2.865, 8.716], [3.674, 9.359, 5.527], [8.661, 4.184, 10.412], [3.021, 3.514, 5.699], [3.778, 2.498, 17.179], [0.8, 4.905, 5.238], [5.027, 3.074, 11.938], [8.402, 5.805, 10.472], [6.412, 2.366, 14.409], [0.868, 6.426, 5.806], [3.249, 4.264, 9.58], [1.425, 3.586, 5.986], [3.498, 0.993, 8.328], [4.831, 1.484, 5.631], [4.603, 10.494, 7.698], [6.962, 0.255, 9.709], [6.742, 6.724, 6.614], [9.913, 8.779, 6.546], [4.023, 2.496, 7.93], [3.42, 0.752, 9.902], [1.74, 4.719, 11.629], [7.963, 2.451, 13.966], [7.559, 3.024, 9.947], [6.857, 8.356, 6.858], [3.876, 6.28, 11.012], [1.824, 7.227, 12.386], [9.809, 3.906, 9.33], [7.447, 8.3, 10.598], [1.055, 6.288, 7.424], [2.726, 5.92, 12.152], [8.503, 7.266, 11.244], [1.317, 7.613, 8.314], [8.976, 2.374, 12.708], [0.813, 2.128, 5.583], [8.428, 1.257, 11.66], [2.126, 0.716, 7.476], [3.749, 10.391, 12.471], [3.439, 2.802, 11.766], [6.137, 9.443, 5.862], [9.06, 3.793, 11.944], [1.354, 7.105, 9.816], [3.531, 9.974, 10.909], [1.578, 8.823, 16.796], [4.557, 7.245, 20.671], [5.452, 5.758, 6.985], [7.212, 1.567, 10.616], [3.242, 7.932, 6.194], [4.287, 6.706, 6.378], [4.875, 9.173, 10.445], [4.372, 2.923, 6.387], [5.309, 5.519, 8.592], [2.392, 3.527, 10.741], [9.98, 7.984, 11.286], [2.725, 4.457, 19.03], [3.611, 8.741, 17.048], [2.665, 3.332, 22.733], [4.416, 4.746, 23.219], [4.31, 6.003, 19.093], [9.47, 3.362, 20.57], [4.415, 9.993, 23.232], [6.17, 5.858, 22.939], [6.19, 8.481, 20.659], [9.664, 3.328, 22.737], [0.915, 4.743, 23.219], [2.616, 8.288, 20.631], [9.877, 0.126, 15.217], [2.665, 0.606, 22.936], [9.518, 8.289, 20.685], [4.414, 8.619, 24.704], [0.924, 0.251, 19.212], [7.912, 3.37, 24.692], [4.342, 0.498, 19.382], [5.682, 4.459, 18.665], [9.666, 2.077, 24.321], [2.665, 8.58, 22.749], [4.412, 3.374, 24.69], [0.916, 9.992, 23.232], [4.568, 4.724, 16.287], [8.004, 9.828, 21.152], [5.934, 2.039, 18.47], [0.958, 5.536, 19.147], [0.425, 7.332, 14.807], [7.917, 4.744, 23.222], [0.915, 6.178, 24.75], [7.799, 7.392, 20.324], [4.416, 0.935, 24.749], [6.163, 3.334, 22.735], [6.163, 8.581, 22.749], [0.964, 4.205, 21.04], [7.834, 4.514, 21.13], [0.916, 0.934, 24.751], [0.918, 3.372, 24.69], [1.443, 3.438, 16.105], [2.666, 7.325, 24.328], [7.701, 2.127, 20.385], [7.921, 6.178, 24.753], [9.665, 0.601, 22.941], [6.168, 0.606, 22.939], [1.187, 1.144, 17.413], [9.785, 4.483, 19.052], [7.473, 9.028, 15.106], [0.985, 9.66, 21.075], [9.667, 5.856, 22.935], [9.664, 8.577, 22.748], [4.416, 6.179, 24.748], [6.176, 3.442, 20.479], [7.914, 9.991, 23.234], [6.166, 2.082, 24.32], [0.597, 7.063, 20.512], [2.864, 3.263, 20.648], [9.996, 1.556, 19.753], [4.639, 2.121, 20.666], [2.666, 2.082, 24.318], [4.3, 9.741, 21.09], [2.664, 5.858, 22.934], [9.674, 9.571, 19.15], [2.165, 1.13, 14.859], [8.087, 0.451, 19.377], [7.916, 0.932, 24.754], [9.667, 7.324, 24.328], [0.916, 8.619, 24.704], [6.167, 7.327, 24.33], [4.938, 7.516, 17.992], [7.911, 8.618, 24.706], [2.563, 6.975, 19.05], [4.148, 9.258, 15.105], [5.349, 3.172, 17.331], [4.197, 5.845, 15.07], [2.177, 2.072, 16.383], [4.891, 9.96, 13.767], [8.043, 7.035, 12.792], [9.34, 8.467, 16.85], [0.66, 0.607, 14.088], [0.907, 9.89, 13.122], [0.411, 7.619, 16.361], [2.717, 9.541, 19.078], [8.132, 6.516, 15.35], [7.273, 7.354, 14.336], [8.633, 9.791, 16.107], [4.334, -0.003, 17.47], [0.57, 6.197, 17.312], [5.919, 8.888, 13.138], [3.244, 6.93, 15.834], [3.417, 5.4, 13.534], [2.387, 1.51, 19.841], [6.23, 10.031, 19.392], [8.021, 0.314, 17.306], [6.385, 2.878, 15.964], [10.452, 1.956, 13.222], [5.47, 4.321, 10.997], [4.448, 4.632, 21.045], [5.479, 3.334, 13.486], [5.668, 6.636, 14.584]]}, "run_times": ["melt and quench of 2 cells with the learned potential PET-MAD, 64 runs (172 atoms): 2,081 to 5,936 s each on 4 vCPUs (AMD EPYC, Intel Xeon).", "r²SCAN relaxation, 128 runs (172 atoms): 104 to 733 s each on 16 vCPUs (AMD EPYC, Intel Xeon).", "HSE06 single point, 4 runs (172 atoms): 557 to 805 s each on 16 vCPUs (AMD EPYC)."]}